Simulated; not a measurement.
{"material": "amorphous SiO₂/largely crystalline HfO₂ with an oxide layer of 50% Mg and 50% Y", "family": "dipole layers between amorphous silica and largely crystalline hafnia", "design": {"dopant": "Mg", "codopant": "Y", "share": 50}, "added_cations_1e14_per_cm2": {"Mg": 3.63, "Y": 3.63}, "method": "Learned potentials made this structure. NEP89 quenched the two films, and PET-MAD relaxed them, and then, with every mass set to 25 u, melted the middle of the stack at 5000 K, held it at 3200 K for 4.5 ps, cooled it to 1400 K in 9 ps and then to 100 K, and relaxed it. r²SCAN at 500 eV (PAW, Γ point, dipole correction) then relaxed it for up to 12 steps, towards 0.12 eV/Å. Atoms tagged 0 stayed where the potentials put them, and those tagged 2 moved as one body. The undoped stacks' and crystalline oxides' values were calculated beforehand in the DFT code, with the same PAW files. A threshold shift is the vacuum step of a blank, which is the same stack with a layer of HfO₂, less this stack's.", "check_against_measurements": "This method missed its check: for six elements, differences between mean shifts were 0.32 V off, where 0.25 was allowed and predicting no change gives 0.44. That supports a large change's direction, and not its size. The other quantities are unchecked. Measured with Y alone, in other stacks: −0.14 V for 0.1 nm of its oxide, and −0.22 V for 0.7 nm (Zheng et al., IEEE Transactions on Electron Devices, 2022).", "limits": "There is no silicon channel, gate metal or fixed charge, and the layer was put at the interface by hand. The potentials have no explicit long-range electrostatics. PET-MAD's energies favour large dipoles more than r²SCAN's do, so it probably exaggerates differences between layers. The slab's free faces can set its gap. The melt's height is fixed by an assumed volume for each oxide, which the added thickness mostly repeats.", "note": "This is one small glass. Its step scatters from glass to glass by 0.6 to 1.2 V, depending on the layer, so only the mean of many is a prediction. A state's shares are as the DFT code divides it among the atoms, and another division would give other shares.", "zero_of_the_shifts": "The blank only adds HfO₂ to HfO₂, which should shift nothing, yet its vacuum step lies 0.26 ± 0.05 V from that of the stack with no layer, for an unknown cause. So the zero of these shifts is unsure by about that much, and those from the blank were mostly more negative than the measured ones.", "threshold_shift_of_all_cells_V": {"mean": -0.422, "standard_error": 0.072, "cells": 128, "mean_from_the_stack_with_no_layer": -0.158}, "r2SCAN": {"vacuum_step_hafnia_less_silica_eV": -1.731, "slab_gap_eV": 3.786, "highest_filled_state_shares": {"O": 0.95, "Si": 0.02, "Hf": 0.01, "Mg": 0.0, "Y": 0.01}, "lowest_empty_state_shares": {"O": 0.4, "Si": 0.0, "Hf": 0.6, "Mg": 0.0, "Y": 0.0}, "threshold_shift_V": 0.108, "largest_force_left_eV_per_angstrom": 0.085, "dopants": {"Mg": {"effective_coordination_number": 3.91, "oxygen_bond_angstrom": 2.021, "share_of_its_oxygens_on_Si": 0.5, "share_of_its_oxygens_on_Hf": 0.5}, "Y": {"effective_coordination_number": 4.4, "oxygen_bond_angstrom": 2.218, "share_of_its_oxygens_on_Si": 0.5, "share_of_its_oxygens_on_Hf": 0.5}}, "Si_O_Si_bridges": 42, "oxygens_on_one_Si": 12, "O_O_bonds": 0}, "structure_from_the_learned_potentials": {"cell_angstrom": [10.5, 10.5, 28.0], "elements": "O Si O Si O O O Si Si Si Si O O O O O O O Si O O O O O O O O Si Si O O O Si Si Si Si O O O O O Si O Si Si O O Si O O O Si Si Si O O Si O O O O O O O O O O Si Si O O Si O O O O Hf O Hf O Hf O O O O O O O Hf O O O O Hf O Hf Hf Hf Hf Hf O O O O O O O O Hf Hf O O O O O O O O Hf Hf O O Hf O Hf O O Hf O Hf O Hf O O Hf O Hf O Hf Hf O Hf O O O O Mg Mg O O Mg Y Mg O O Y Y O O O Y O", "tags": "111000110111011110001100110111010010110011110001111000000001000001000001122112111111121221121221221122221211112111222112122222222112112122121122111111111111111111", "positions_angstrom": [[10.104, 3.044, 9.383], [9.812, 0.47, 15.882], [7.599, 3.201, 10.038], [8.991, 2.382, 6.237], [5.299, 9.043, 7.136], [9.316, 6.219, 5.151], [2.098, 10.148, 13.071], [7.156, 0.278, 9.921], [4.609, 7.704, 7.719], [10.439, 2.725, 13.871], [4.877, 2.105, 11.256], [1.73, 0.427, 10.523], [9.418, 9.768, 7.498], [7.648, 9.461, 10.807], [7.067, 5.556, 9.685], [10.454, 0.724, 17.379], [4.091, 5.318, 9.572], [3.86, 3.095, 8.024], [1.38, 1.75, 6.596], [6.755, 5.609, 5.143], [0.702, 4.164, 14.172], [4.521, 7.815, 9.323], [10.026, 8.776, 5.15], [5.055, 3.831, 5.884], [5.497, 3.637, 11.313], [8.628, 0.944, 9.766], [8.08, 2.36, 7.591], [4.264, 6.696, 10.493], [0.251, 4.411, 9.963], [8.991, 7.782, 12.193], [10.437, 7.407, 7.348], [4.333, 1.677, 12.673], [5.292, 5.45, 5.817], [2.692, 6.386, 6.168], [2.726, 1.045, 9.366], [8.342, 5.941, 8.776], [5.486, 6.655, 11.508], [9.793, 5.619, 9.418], [0.071, 2.704, 6.509], [8.96, 0.892, 5.532], [1.807, 4.296, 9.519], [1.102, 0.418, 12.06], [0.236, 4.729, 11.545], [9.225, 9.02, 11.164], [9.948, 10.167, 6.0], [8.339, 5.241, 7.336], [8.464, 3.611, 5.318], [8.644, 2.428, 9.136], [6.023, 1.018, 10.794], [10.178, 10.039, 12.026], [3.599, 2.114, 10.243], [4.161, 2.634, 6.502], [5.199, 0.071, 7.651], [8.218, 5.172, 5.717], [0.951, 0.298, 5.998], [2.693, 2.35, 5.83], [10.4, 7.28, 5.718], [2.547, 5.174, 7.261], [3.906, 0.121, 8.629], [10.124, 8.716, 9.835], [8.208, 7.57, 8.617], [5.4, 6.366, 7.184], [3.919, 6.022, 5.134], [6.625, 0.3, 8.358], [1.715, 1.569, 8.159], [0.719, 1.91, 12.649], [4.995, 1.237, 6.525], [9.597, 8.398, 8.348], [3.162, 4.442, 8.589], [3.12, 7.67, 7.062], [1.366, 6.71, 5.316], [6.88, 4.408, 10.842], [2.75, 1.995, 15.602], [1.967, 9.502, 22.862], [1.968, 6.004, 22.866], [8.29, 2.954, 18.585], [6.906, 4.341, 18.201], [1.965, 2.502, 22.863], [7.008, 9.754, 16.71], [0.402, 6.121, 19.202], [4.881, 7.735, 18.7], [8.26, 5.722, 18.849], [6.423, 7.694, 17.331], [5.641, 5.791, 19.263], [2.709, 1.221, 18.268], [4.372, 4.254, 20.853], [5.062, 4.515, 17.191], [9.622, 4.26, 20.852], [3.118, 7.753, 22.438], [3.215, 6.348, 18.883], [3.345, 8.817, 18.09], [9.625, 7.752, 20.853], [1.622, 6.92, 16.486], [3.114, 0.753, 22.435], [6.893, 0.755, 21.049], [1.742, 7.617, 18.27], [0.532, 9.502, 21.333], [5.783, 6.004, 21.337], [3.893, 4.491, 18.816], [9.118, 7.782, 18.752], [9.618, 0.759, 20.85], [1.647, 4.254, 21.048], [9.658, 9.506, 22.801], [9.656, 2.507, 22.803], [5.596, 9.554, 19.264], [9.66, 6.004, 22.808], [5.351, 2.62, 19.093], [0.335, 8.882, 19.017], [7.623, 6.73, 15.837], [9.874, 4.344, 18.698], [6.897, 4.256, 21.047], [0.117, 4.201, 16.85], [0.45, 2.672, 19.164], [10.195, 9.645, 15.139], [4.368, 0.754, 20.853], [7.219, 6.004, 22.866], [4.409, 9.505, 22.81], [9.218, 6.349, 14.462], [1.375, 2.225, 17.166], [8.364, 0.755, 22.434], [0.111, 1.806, 15.243], [4.409, 6.002, 22.806], [8.368, 7.753, 22.437], [1.652, 7.754, 21.047], [3.114, 4.252, 22.437], [7.216, 2.506, 22.864], [6.899, 7.753, 21.049], [5.779, 2.505, 21.336], [7.218, 9.503, 22.863], [4.51, 0.746, 18.61], [7.334, 8.648, 15.054], [5.78, 9.503, 21.338], [8.243, 9.565, 18.355], [4.52, 8.972, 13.673], [0.529, 2.504, 21.334], [6.44, 6.131, 14.373], [8.366, 4.255, 22.436], [1.643, 0.753, 21.046], [0.356, 5.784, 15.53], [0.531, 6.005, 21.337], [2.627, 3.859, 17.465], [3.903, 3.678, 15.667], [4.374, 7.76, 20.856], [4.406, 2.504, 22.805], [5.286, 0.264, 16.781], [7.57, 4.722, 16.361], [10.109, 8.276, 13.858], [9.308, 5.784, 12.483], [2.949, 6.959, 11.438], [3.428, 4.912, 14.298], [2.759, 8.28, 13.026], [2.132, 5.237, 12.662], [9.161, 1.023, 18.835], [7.631, 4.864, 12.175], [9.452, 7.085, 16.908], [4.015, 0.557, 14.37], [7.04, 3.934, 14.22], [8.883, 2.965, 13.69], [5.42, 2.685, 14.938], [1.197, 6.963, 13.695], [6.26, 7.869, 13.081], [8.21, 0.706, 16.076]]}, "structure_after_r2SCAN": {"cell_angstrom": [10.5, 10.5, 28.0], "elements": "O Si O Si O O O Si Si Si Si O O O O O O O Si O O O O O O O O Si Si O O O Si Si Si Si O O O O O Si O Si Si O O Si O O O Si Si Si O O Si O O O O O O O O O O Si Si O O Si O O O O Hf O Hf O Hf O O O O O O O Hf O O O O Hf O Hf Hf Hf Hf Hf O O O O O O O O Hf Hf O O O O O O O O Hf Hf O O Hf O Hf O O Hf O Hf O Hf O O Hf O Hf O Hf Hf O Hf O O O O Mg Mg O O Mg Y Mg O O Y Y O O O Y O", "tags": "111000110111011110001100110111010010110011110001111000000001000001000001122112111111121221121221221122221211112111222112122222222112112122121122111111111111111111", "positions_angstrom": [[10.074, 3.042, 9.358], [10.141, 0.119, 15.745], [7.502, 3.152, 9.977], [8.991, 2.382, 6.237], [5.299, 9.043, 7.136], [9.316, 6.219, 5.151], [2.268, 9.865, 12.945], [7.178, 0.243, 9.917], [4.609, 7.704, 7.719], [10.673, 2.458, 13.756], [4.855, 2.03, 11.227], [1.792, 0.234, 10.437], [9.418, 9.768, 7.498], [7.712, 9.431, 10.802], [7.061, 5.517, 9.643], [10.844, 0.328, 17.212], [4.154, 5.257, 9.536], [3.86, 3.095, 8.024], [1.38, 1.75, 6.596], [6.755, 5.609, 5.143], [0.965, 3.866, 14.062], [4.566, 7.772, 9.332], [10.026, 8.776, 5.15], [5.055, 3.831, 5.884], [5.469, 3.566, 11.315], [8.636, 0.937, 9.772], [8.08, 2.36, 7.591], [4.346, 6.609, 10.462], [0.258, 4.378, 9.941], [9.04, 7.644, 12.117], [10.437, 7.407, 7.348], [4.292, 1.544, 12.612], [5.292, 5.45, 5.817], [2.692, 6.386, 6.168], [2.72, 1.006, 9.345], [8.342, 5.941, 8.776], [5.584, 6.444, 11.45], [9.774, 5.61, 9.477], [0.071, 2.704, 6.509], [8.96, 0.892, 5.532], [1.815, 4.291, 9.504], [1.258, 0.18, 11.994], [0.318, 4.605, 11.527], [9.273, 8.944, 11.156], [9.948, 10.167, 6.0], [8.339, 5.241, 7.336], [8.464, 3.611, 5.318], [8.615, 2.416, 9.132], [6.02, 0.954, 10.788], [10.278, 9.889, 12.03], [3.557, 2.097, 10.236], [4.161, 2.634, 6.502], [5.199, 0.071, 7.651], [8.218, 5.172, 5.717], [0.951, 0.298, 5.998], [2.693, 2.35, 5.83], [10.4, 7.28, 5.718], [2.547, 5.174, 7.261], [3.906, 0.121, 8.629], [10.164, 8.669, 9.819], [8.208, 7.57, 8.617], [5.4, 6.366, 7.184], [3.919, 6.022, 5.134], [6.625, 0.3, 8.358], [1.715, 1.569, 8.159], [0.955, 1.696, 12.527], [4.995, 1.237, 6.525], [9.597, 8.398, 8.348], [3.162, 4.442, 8.589], [3.12, 7.67, 7.062], [1.366, 6.71, 5.316], [6.823, 4.376, 10.8], [3.032, 1.671, 15.414], [2.405, 9.03, 22.678], [2.406, 5.532, 22.683], [8.695, 2.511, 18.401], [7.312, 3.889, 17.998], [2.403, 2.03, 22.679], [7.36, 9.35, 16.626], [0.823, 5.671, 19.031], [5.282, 7.274, 18.546], [8.667, 5.274, 18.66], [6.837, 7.276, 17.218], [6.062, 5.32, 19.079], [3.105, 0.84, 18.06], [4.81, 3.782, 20.669], [5.447, 4.068, 16.994], [10.06, 3.788, 20.668], [3.556, 7.281, 22.254], [3.644, 5.887, 18.712], [3.756, 8.393, 17.966], [10.063, 7.28, 20.669], [2.056, 6.47, 16.336], [3.552, 0.28, 22.251], [7.331, 0.283, 20.866], [2.176, 7.154, 18.115], [0.97, 9.03, 21.149], [6.221, 5.532, 21.153], [4.316, 4.014, 18.636], [9.542, 7.338, 18.591], [10.057, 0.287, 20.666], [2.085, 3.782, 20.864], [10.096, 9.034, 22.617], [10.094, 2.035, 22.619], [6.032, 9.1, 19.073], [10.098, 5.532, 22.625], [5.757, 2.156, 18.911], [0.764, 8.426, 18.849], [7.942, 6.342, 15.698], [10.279, 3.908, 18.532], [7.335, 3.783, 20.863], [0.506, 3.817, 16.694], [0.855, 2.234, 18.995], [10.53, 9.29, 15.018], [4.806, 0.282, 20.669], [7.657, 5.532, 22.682], [4.847, 9.033, 22.627], [9.462, 6.044, 14.288], [1.723, 1.856, 16.99], [8.802, 0.282, 22.251], [0.353, 1.487, 15.093], [4.847, 5.53, 22.622], [8.806, 7.281, 22.253], [2.09, 7.281, 20.863], [3.553, 3.78, 22.253], [7.654, 2.034, 22.68], [7.337, 7.28, 20.865], [6.217, 2.033, 21.153], [7.656, 9.031, 22.679], [4.867, 0.287, 18.444], [7.654, 8.287, 14.949], [6.218, 9.031, 21.154], [8.668, 9.119, 18.221], [4.726, 8.674, 13.618], [0.967, 2.032, 21.15], [6.634, 5.797, 14.347], [8.804, 3.782, 22.252], [2.081, 0.281, 20.862], [0.652, 5.485, 15.395], [0.969, 5.533, 21.153], [3.0, 3.469, 17.309], [4.189, 3.346, 15.478], [4.812, 7.288, 20.672], [4.844, 2.031, 22.621], [5.646, -0.132, 16.625], [7.957, 4.32, 16.168], [10.29, 7.958, 13.742], [9.376, 5.629, 12.331], [3.045, 6.81, 11.412], [3.685, 4.585, 14.119], [2.925, 8.018, 13.025], [2.328, 4.952, 12.53], [9.571, 0.586, 18.676], [7.7, 4.722, 12.096], [9.853, 6.655, 16.733], [4.298, 0.275, 14.245], [7.281, 3.605, 14.069], [9.122, 2.691, 13.534], [5.691, 2.306, 14.761], [1.424, 6.669, 13.649], [6.45, 7.555, 13.071], [8.544, 0.313, 16.003]]}, "run_times": ["melt and quench of 2 cells with the learned potential PET-MAD, 64 runs (162 atoms): 3,751 to 5,517 s each on 4 vCPUs (AMD EPYC).", "r²SCAN relaxation, 128 runs (162 atoms): 134 to 1,151 s each on 16 vCPUs (AMD EPYC, Intel Xeon).", "HSE06 single point, 4 runs (162 atoms): 426 to 586 s each on 16 vCPUs (AMD EPYC)."]}